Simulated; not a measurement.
{"formula": "V4SnC2S", "space_group": "P-6m2", "property": "Mössbauer parameters", "of": {"nucleus": "119Sn"}, "method": {"name": "r²SCAN", "program": "dft", "known_error": "In our tests its isomer shifts missed 27 measured ones by 0.12 mm/s on average, and its splittings were typically a quarter off, and too large for tin(II)."}, "notes": ["The parameters are for atoms at rest. Velocities are for the γ ray of 23.87 keV. The splitting has the sign of eQVzz, for the excited level's tabulated quadrupole moment Q of −132 mb (Stone, IAEA, INDC(NDS)-0833, 2021).", "The hyperfine field rests on the calculated magnetic order, leaves out its orbital and dipolar parts, and isn't given as a value. At Sb in Pd₂MnSb it was 15% too large (Phys. Rev. C 13, OSTI 7362589).", "The isomer shift is against CaSnO₃ or SnO₂, from the density at the nucleus by a straight line that is fitted to the measured shifts of 27 sites. How well it ranks similar crystals hasn't been tested.", "Spin–orbit coupling is left out, which can move the gradients at and beside Sn. In our tests it moved some heavy elements' by next to nothing, and Bi's in Bi₂Se₃ by over half.", "The gradients are those of the magnetic state, whose order, uneven filling of the orbitals or slight distortion can give a site a gradient or an asymmetry that the structure's symmetry forbids.", "The remaining notes are on the crystal's structure and ground state.", "r²SCAN can give a metal moments that are too large, or that the real one lacks, and can choose the wrong order."], "values": {"sites": {"Sn": {"isomer_shift_mm_per_s": 2.02, "quadrupole_splitting_mm_per_s": 2.3, "Vzz_1e21_V_per_m2": -27.7, "asymmetry": 0, "Vzz_axis": "along c", "contact_hyperfine_field_T": null}}}, "structure": {"cell": {"a": 3.111, "c": 11.827}, "sites": [["V", "2g", 0, 0, 0.3622], ["V", "2h", "1/3", "2/3", 0.1924], ["Sn", "1a", 0, 0, 0], ["C", "2i", "2/3", "1/3", 0.2727], ["S", "1d", "1/3", "2/3", 0.5]], "relaxed_in": "r²SCAN", "starting_structure": "a calculated one from the Open Quantum Materials Database"}, "ground_state": {"method": "r²SCAN", "program": "dft", "energy_above_hull_meV_per_atom": 83, "magnetic_order": "antiferromagnetic"}, "notes_on_the_results": {"notes": ["At Sn the calculation gives a contact hyperfine field of size 16.3 T.", "By Löwdin's projections, Sn's valence shell holds 1.45 s and 2.86 p electrons, of which the p orbital along the axis of Vzz holds 1.22 electrons, and the two across it 0.82 each on average. These counts move charge from anions to cations, so they compare only between sites with like neighbours, and to about 0.03 electron. In our tests such counts followed large changes of a gradient, but not always those of about 10%. In a few test crystals an s electron was worth about +3.6 mm/s of shift, and a p electron −0.4."]}, "run_times": {"this_property": ["r²SCAN single point with electric field gradients, 2 runs (16 atoms, spin-polarised): 25 s (768 k-points) and 47 s (1,200 k-points) on 16 vCPUs (AMD EPYC).", "r²SCAN single point (16 atoms, 900 k-points, spin-polarised): 39 s on 16 vCPUs (AMD EPYC).", "Together these used 30 vCPU-minutes."]}}